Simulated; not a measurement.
{"formula": "CdS", "space_group": "P6_3mc", "property": "relaxed structure and ground state", "method": {"name": "PBE0", "program": "dft", "in_general": "The crystal is relaxed with density functional theory in a plane-wave PAW code, using PBE0, a hybrid functional with a quarter of exact exchange, with spin. DFT starts from a learned potential's guess (PET-MAD or PET-OMat) where that lies near the starting structure, and from the starting structure too where the guess goes far. A few collinear magnetic orders are tried wherever a moment survives, and the relaxation keeps the starting symmetry unless such an order lowers it. All this is at 0 K, for perfectly ordered crystals, without zero-point energy, spin–orbit coupling, a Hubbard U or long-range dispersion forces. Here r²SCAN relaxes each crystal first and searches its magnetic orders. PBE0 then relaxes it again on a coarser k-mesh, and its energy is corrected to the usual mesh by the change that r²SCAN shows between the two. In HSE06, where we tested it, that leaves an error of about 2 meV per atom in an insulator, and up to 20 in a metal. Where both functionals give a crystal no moments and a gap of over 0.15 eV, and r²SCAN shows that the coarser mesh displaces its structure, that is corrected in the same way."}, "values": {"volume_Å3_per_atom": 25.45, "density_g_per_cm3": 4.71, "formation_energy_eV_per_atom": -0.787, "band_gap_eV": 2.83, "least_direct_gap_eV": 2.83, "magnetic_order": "none"}, "structure": {"cell": {"a": 4.167, "c": 6.768}, "sites": [["Cd", "2b", "1/3", "2/3", 0], ["S", "2b", "1/3", "2/3", 0.3771]], "relaxed_in": "PBE0", "starting_structure": "a measured one from the Crystallography Open Database", "before_relaxation": {"space_group": "P6_3mc", "cell": {"a": 4.15, "c": 6.737}, "sites": [["Cd", "2b", "1/3", "2/3", 0], ["S", "2b", "1/3", "2/3", 0.375]]}}, "measured": ["Measured at an unlisted temperature: a = 4.150 Å and c = 6.737 Å (Ulrich and Zachariasen, Zeitschrift für Kristallographie, 1925; COD 1011054). Cells that old were often given in kX units, and so may be 0.2% too short. The relaxed volume is 1.3% larger. In the measured cell, the relaxed fractional coordinates put every atom within 0.01 Å of its measured place."], "notes_on_the_results": {"notes": ["Relaxed CdS: space group P6_3mc, 4 atoms in the primitive cell, 25.45 Å³ per atom, 4.71 g/cm³", "Neighbours: Cd has 4 S at 2.55 Å [CdS₄ tetrahedron]. S has 4 Cd at 2.55 Å.", "Formation energy: −0.787 eV per atom, from hcp Cd (space group P6_3/mmc) and orthorhombic S₈ (space group Fddd).", "Magnetism: no moments.", "r²SCAN had relaxed the crystal to 25.40 Å³ per atom.", "Band gap (PBE0): 2.83 eV, direct, at Γ. On this structure r²SCAN's gap is 1.63 eV, and direct."]}, "run_times": {"this_calculation": ["r²SCAN single point, 4 runs (4 atoms): from 2 s (75 k-points) to 12 s (486 k-points) on 4 vCPUs (Intel Xeon), summing to 30 s.", "r²SCAN relaxation (4 atoms, 144 k-points, 4 steps): 8 s on 4 vCPUs (Intel Xeon).", "PBE0 relaxation (4 atoms, 75 k-points, 3 steps): 18 s on 16 vCPUs (Intel Xeon).", "r²SCAN single point with band energies, 2 runs (4 atoms, 144 k-points): 2 s (bands at 3 k-points) and 5 s (bands at 64 k-points) on 4 vCPUs (Intel Xeon).", "PBE0 single point (4 atoms, 144 k-points): 39 s on 16 vCPUs (Intel Xeon).", "Together these used 18 vCPU-minutes."]}}